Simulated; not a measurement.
{"formula": "Ag4AuIn", "space_group": "C2/m", "property": "electric field gradients and quadrupole couplings", "method": {"name": "r²SCAN", "program": "dft", "known_error": "These runs use's own PAW data, which differ from the ground state's."}, "notes": ["The gradients are for atoms at rest. Vzz is the tensor's principal value of largest size. A coupling is the size of eQVzz/h, for the isotope's tabulated quadrupole moment Q (Stone, IAEA, INDC(NDS)-0833, 2021). A site's number counts its element's sites in the structure's order.", "Spin–orbit coupling is left out, which can move the gradients at and beside Au and In. In our tests it moved some heavy elements' by next to nothing, and Bi's in Bi₂Se₃ by over half."], "caution": "Some of these results are doubtful; see the notes after them.", "structure": {"cell": {"a": 9.265, "b": 4.243, "c": 5.798, "beta": 108.75}, "sites": [["Ag", "4i", 0.3324, 0, 0.1645], ["Ag", "4i", 0.3329, 0, 0.6693], ["Au", "2a", 0, 0, 0], ["In", "2c", 0, 0, 0.5]], "relaxed_in": "r²SCAN", "starting_structure": "a calculated one from the Alexandria database"}, "values": {"sites": {"Ag1": {"Vzz_1e21_V_per_m2": -1.99, "asymmetry": 0.76}, "Ag2": {"Vzz_1e21_V_per_m2": 1.99, "asymmetry": 0.21}, "Au": {"Vzz_1e21_V_per_m2": 4.29, "asymmetry": 0.38, "Vzz_axis": "towards a neighbouring In", "isotope": "197Au", "quadrupole_coupling_size_MHz": 56.8, "highest_NQR_line_MHz": 29.1}, "In": {"Vzz_1e21_V_per_m2": 1.87, "asymmetry": 0.83, "isotope": "115In", "quadrupole_coupling_size_MHz": 34.9, "highest_NQR_line_MHz": 5.48}}}, "ground_state": {"method": "r²SCAN", "program": "dft", "energy_above_hull_meV_per_atom": 23, "magnetic_order": "none"}, "notes_on_the_results": {"notes": ["At Au, a coarser mesh of k-points changes the gradient by 6%.", "By Löwdin's projections in the DFT code, Au's d orbitals hold 9.77 electrons, and dxy + dx²−y² − (dxz + dyz)/2 − dz² is +0.05, with z along the axis of Vzz. These counts move charge from anions to cations, so they compare only between sites with like neighbours, and to about 0.03 electron. A positive imbalance makes Vzz more positive, but uneven p orbitals, which aren't counted, often outweigh it.", "The gradient at Au is less sure than the known error says. Those of linear gold(I) were 11 to 38% too small, and those of square-planar gold(III) up to 1.9 mm/s off, most of all where the measured one is near zero.", "At Ag1, Ag2 and In, a coarser mesh of k-points may change the gradient by up to a quarter, or by 0.04 × 10²¹ V/m² where it is small.", "Where the asymmetry is near 1, Vzz's sign and axis say little."]}, "run_times": {"this_property": ["r²SCAN single point with electric field gradients (6 atoms, 3,840 k-points): 26 s on 16 vCPUs (Intel Xeon).", "r²SCAN single point with electric field gradients on a coarser k-mesh as a check (6 atoms, 1,755 k-points): 33 s on 4 vCPUs (Intel Xeon).", "r²SCAN single point (6 atoms, 972 k-points): 46 s on 4 vCPUs (AMD EPYC).", "Together these used 12 vCPU-minutes."]}}